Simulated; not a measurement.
{"formula": "MgRuO4", "space_group": "P2_1/c", "property": "phonon spectrum", "method": {"name": "harmonic phonons by finite displacements in r²SCAN", "program": "The DFT code for the forces and phonopy 4.13 for the interpolation, with our own scripts for the force constants and sums", "known_error": "In our tests on crystals that r²SCAN makes magnetic metals, the highest optical frequency at Γ, without any longitudinal shift, was typically 4% from the measured one and at worst 19% (12 crystals), but it gave a stable ferromagnet (hcp Co) a large imaginary mode in two programs."}, "notes": ["The force constants are from frozen waves at 8 distinct wavevectors, on a superlattice that is at least 9 Å across. The softest waves were calculated again with more k-points.", "The electrons are smeared by 0.15 eV, which weakens any anomaly that comes from the Fermi surface.", "On a superlattice under 10 Å across the displacements may be off by 5% or more, since it has few of the long waves on which they rest.", "The sums over the modes are given whether or not the crystal survives to each temperature, and leave out anharmonicity, thermal expansion, the electrons' part and the spins' part.", "The k-points can move a metal's low modes far: in our tests a denser mesh raised one by half in one metal, and made a large imaginary one real in another.", "The spectrum is that of this magnetic state, and weak moments that the real metal lacks could hide an instability.", "An instability that the Fermi surface causes between the calculated wavevectors could be missed, as could a weak one to a uniform strain.", "The Debye temperature is that of a Debye spectrum with the same mean frequency, and can lie far from the usual one, which rests on the sound waves.", "The dispersion's lines are in the reciprocal axes of the conventional cell, and run from Γ up to the wave that doubles the primitive cell. A point with * is interpolated, which is least sure for the lowest branches, and can make a real mode imaginary. On a superlattice under 10 Å across, a low mode with * can be off by half or more, as one was in our test of HfVGe.", "Wavevectors q are in the reciprocal axes of the conventional cell.", "The remaining notes are on the crystal's structure and ground state.", "Without a U, r²SCAN can turn an insulating oxide or halide with moments into a metal.", "r²SCAN can give a metal moments that are too large, or that the real one lacks, and can choose the wrong order."], "caution": "Some of these results are doubtful; see the notes after them.", "values": {"has_imaginary_modes": false, "highest_frequency_cm-1": 765, "optical_frequencies_at_gamma_cm-1": [58, 74, 119, 182, 221, 227, 254, 272, 273, 296, 318, 339, 352, 355, 377, 382, 386, 391, 421, 438, 480, 482, 482, 485, 503, 568, 576, 584, 605, 692, 706, 735, 748], "frequencies_at_zone_boundary_cm-1": {"q = (1/2, 1/2, 1/2)": [29, 29, 136, 136, 188, 188, 203, 203, 244, 244, 262, 262, 302, 302, 325, 325, 379, 379, 386, 386, 417, 417, 458, 458, 476, 476, 489, 489, 571, 571, 647, 647, 711, 711, 720, 720], "q = (0, 1/2, 1/2)": [39, 39, 179, 179, 181, 181, 202, 202, 222, 222, 254, 254, 298, 298, 344, 344, 358, 358, 365, 365, 440, 440, 450, 450, 460, 460, 502, 502, 560, 560, 639, 639, 715, 715, 724, 724], "q = (1/2, 0, 0)": [44, 74, 147, 161, 183, 188, 194, 196, 265, 269, 271, 289, 306, 311, 332, 342, 343, 352, 361, 396, 403, 431, 435, 447, 470, 487, 500, 514, 564, 565, 609, 617, 672, 693, 747, 765], "q = (0, 0, 1/2)": [119, 119, 148, 148, 191, 191, 221, 221, 254, 254, 260, 260, 302, 302, 319, 319, 340, 340, 392, 392, 426, 426, 453, 453, 482, 482, 502, 502, 580, 580, 626, 626, 709, 709, 733, 733], "q = (1/2, 1/2, 0)": [122, 122, 175, 175, 188, 188, 220, 220, 256, 256, 284, 284, 290, 290, 341, 341, 345, 345, 391, 391, 425, 425, 450, 450, 464, 464, 499, 499, 597, 597, 634, 634, 682, 682, 733, 733], "q = (0, 1/2, 0)": [130, 130, 157, 157, 181, 181, 228, 228, 238, 238, 277, 277, 283, 283, 307, 307, 356, 356, 397, 397, 412, 412, 447, 447, 465, 465, 503, 503, 592, 592, 619, 619, 700, 700, 731, 731], "q = (1/2, 0, 1/2)": [131, 131, 168, 168, 205, 205, 222, 222, 256, 256, 285, 285, 296, 296, 326, 326, 369, 369, 391, 391, 416, 416, 444, 444, 479, 479, 487, 487, 584, 584, 625, 625, 720, 720, 736, 736]}, "dispersion_cm-1": {"(ζ, 0, 0)": {"ζ = 0": [0, 0, 0, 58, 75, 119, 182, 221, 227, 254, 272, 273, 296, 318, 339, 352, 355, 377, 382, 386, 391, 421, 438, 480, 482, 482, 485, 503, 568, 576, 584, 605, 692, 706, 735, 748], "ζ = 1/4*": [35, 56, 100, 121, 126, 144, 201, 235, 236, 247, 271, 282, 303, 319, 328, 348, 349, 373, 376, 388, 399, 415, 437, 472, 474, 483, 490, 510, 566, 567, 602, 607, 691, 691, 748, 752], "ζ = 1/2": [44, 74, 147, 161, 183, 188, 194, 196, 265, 269, 271, 289, 306, 311, 332, 342, 343, 352, 361, 396, 403, 431, 435, 447, 470, 487, 500, 514, 564, 565, 609, 617, 672, 693, 747, 765]}, "(0, ζ, 0)": {"ζ = 0": [0, 0, 0, 58, 75, 119, 182, 221, 227, 254, 272, 273, 296, 318, 339, 352, 355, 377, 382, 386, 391, 421, 438, 480, 482, 482, 485, 503, 568, 576, 584, 605, 692, 706, 735, 748], "ζ = 1/4*": [72, 100, 100, 146, 154, 161, 191, 208, 226, 251, 264, 280, 288, 318, 319, 333, 360, 363, 378, 395, 408, 417, 432, 461, 476, 479, 499, 501, 575, 592, 597, 611, 695, 703, 738, 739], "ζ = 1/2": [130, 130, 157, 157, 181, 181, 228, 228, 238, 238, 277, 277, 283, 283, 307, 307, 356, 356, 397, 397, 412, 412, 447, 447, 465, 465, 503, 503, 592, 592, 619, 619, 700, 700, 731, 731]}, "(0, 0, ζ)": {"ζ = 0": [0, 0, 0, 58, 75, 119, 182, 221, 227, 254, 272, 273, 296, 318, 339, 352, 355, 377, 382, 386, 391, 421, 438, 480, 482, 482, 485, 503, 568, 576, 584, 605, 692, 706, 735, 748], "ζ = 1/4*": [69, 81, 130, 135, 138, 176, 176, 211, 232, 254, 263, 270, 305, 316, 325, 345, 351, 357, 371, 393, 417, 419, 452, 470, 473, 481, 489, 508, 570, 591, 598, 610, 693, 711, 734, 748], "ζ = 1/2": [119, 119, 148, 148, 191, 191, 221, 221, 254, 254, 260, 260, 302, 302, 319, 319, 340, 340, 392, 392, 426, 426, 453, 453, 482, 482, 502, 502, 580, 580, 626, 626, 709, 709, 733, 733]}}, "density_of_states": {"bin_width_cm-1": 40, "percent_of_modes": [0, 2, 3, 4, 7, 8, 8, 7, 9, 7, 7, 9, 7, 0, 6, 4, 1, 5, 6, 0]}, "mean_frequency_cm-1": 389, "mean_frequency_by_element_cm-1": {"Mg": 311, "Ru": 246, "O": 445}, "debye_temperature_of_the_mean_frequency_K": 746, "widest_gap_cm-1": 46, "branch_groups": [{"branches": 28, "range_cm-1": [0, 514], "kinetic_energy_percent": {"O": 59, "Mg": 21, "Ru": 20}}, {"branches": 4, "range_cm-1": [560, 660], "kinetic_energy_percent": {"O": 97}}, {"branches": 4, "range_cm-1": [671, 765], "kinetic_energy_percent": {"O": 90}}], "zero_point_energy_meV_per_atom": 72.4, "vibrational_free_energy_meV_per_atom": {"50 K": 72, "100 K": 71, "200 K": 65, "298 K": 51, "600 K": -25, "1000 K": -181}, "vibrational_entropy_J_per_K_mol_atoms": {"50 K": 0.7, "100 K": 3.1, "200 K": 9.9, "298 K": 16.4, "600 K": 31.1, "1000 K": 43.2}, "isochoric_heat_capacity_J_per_K_mol_atoms": {"50 K": 1.6, "100 K": 6.0, "200 K": 14.0, "298 K": 18.4, "600 K": 22.9, "1000 K": 24.2}, "isochoric_specific_heat_at_298_K_J_per_g_K": 0.583, "mean_on_site_force_constant_N_per_m": {"Mg": 154, "Ru": 524, "O": 215}, "rms_displacement_along_one_axis_at_298_K_Å": {"Mg": 0.076, "Ru": 0.066, "O": 0.076}, "rms_displacement_along_one_axis_at_0_K_Å": {"Mg": 0.051, "Ru": 0.032, "O": 0.054}, "rms_displacement_by_axis_at_298_K_Å": {"Mg": {"a": 0.076, "b": 0.081, "c": 0.076}, "Ru": {"a": 0.067, "b": 0.067, "c": 0.069}, "O": {"a": 0.076, "b": 0.08, "c": 0.076}}}, "structure": {"cell": {"a": 5.537, "b": 4.589, "c": 5.499, "beta": 113.35}, "sites": [["Mg", "2a", 0, 0, 0], ["Ru", "2d", 0.5, 0, 0.5], ["O", "4e", 0.1834, 0.1909, 0.369], ["O", "4e", 0.3542, 0.7242, 0.6712]], "relaxed_in": "r²SCAN", "starting_structure": "a calculated one from the Alexandria database"}, "ground_state": {"method": "r²SCAN", "program": "dft", "energy_above_hull_meV_per_atom": 67, "magnetic_order": "antiferromagnetic"}, "notes_on_the_results": {"notes": ["The zone's boundary is listed only where a wave doubles the cell. The softest mode there has 88% of its kinetic energy on Ru. Ru moves furthest.", "It's calculated as a metal, without LO–TO splitting, so if the real crystal has a gap, the top of each band of modes may be too low.", "The forces are those of its calculated antiferromagnetic order at 0 K.", "The remaining notes are on the crystal's structure and ground state.", "The ground state leaves out spin–orbit coupling, which is strong on Ru, and can change or remove the moments, and with them the order and any gap."]}, "run_times": {"this_property": ["r²SCAN single point, 104 runs (spin-polarised): from 24 s (24 atoms, 256 k-points) to 4.8 min (48 atoms, 300 k-points) on 16 vCPUs (AMD EPYC), summing to 2.7 h.", "phonopy, phonon spectrum and thermal properties from given force constants (12 atoms): 2 s on 4 vCPUs (AMD EPYC).", "phonopy, phonon density of states from given force constants (12 atoms): 2 s on 4 vCPUs (AMD EPYC).", "phonopy, phonon dispersion from given force constants (12 atoms): 2 s on 4 vCPUs (AMD EPYC).", "Together these used 43 vCPU-hours."]}}